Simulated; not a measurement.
{"formula": "CaHf3N4", "space_group": "P6_3/mmc", "property": "relaxed structure and formation energy", "method": {"name": "r²SCAN", "program": "dft", "known_error": "On compounds other than oxides and halides in our tests, it missed measured formation enthalpies by 0.06 eV per atom and volumes by 1.6% on average. Its competing phases and elements may have used any of our builds. Put on one zero, their energies agreed within 0.13 meV per atom in nine of ten, but about one magnetic run in fifty ended in another state."}, "notes": ["A learned potential took the relaxation's first steps, and DFT finished it. No distortion of lower symmetry was looked for, except any that an order of spins or orbitals brings, so the crystal may be unstable against one.", "The values with spin–orbit coupling rest on a further run, with no atom moved. All the others leave it out.", "The hull is built from a list of measured and predicted phases of these elements, in the same method. Most of those were relaxed by a learned potential and then loosely by DFT, which in a few left the potential's cell as it was.", "In our tests the cohesive energies of 22 transition metals missed by 0.4 eV per atom on average, and a compound carries its elements' errors in proportion.", "The states at the Fermi level are averaged over about 0.1 eV.", "A label such as Hf1 counts that element's sites, in the structure's order.", "The formation energy is relative to fcc Ca, hcp Hf and N₂ molecules.", "Our list of phases has no other structure of this formula, so none was compared."], "structure": {"cell": {"a": 3.228, "c": 21.707}, "sites": [["Ca", "2c", "1/3", "2/3", 0.25], ["Hf", "2a", 0, 0, 0], ["Hf", "4f", "1/3", "2/3", 0.6215], ["N", "4e", 0, 0, 0.175], ["N", "4f", "1/3", "2/3", 0.0603]], "relaxed_in": "r²SCAN", "before_relaxation": {"source": "a calculated one from the Alexandria database", "space_group": "P6_3/mmc", "cell": {"a": 3.241, "c": 21.755}, "sites": [["Ca", "2c", "1/3", "2/3", 0.25], ["Hf", "2a", 0, 0, 0], ["Hf", "4f", "1/3", "2/3", 0.6214], ["N", "4e", 0, 0, 0.1747], ["N", "4f", "1/3", "2/3", 0.0602]]}}, "values": {"formation_energy_eV_per_atom": -1.851, "energy_above_hull_meV_per_atom": 25, "cohesive_energy_eV_per_atom": 6.89, "band_gap_eV": 0.0, "states_at_fermi_level_per_eV_per_atom": 0.19, "unenhanced_sommerfeld_coefficient_mJ_per_K2_per_mol_of_atoms": 0.45, "density_g_per_cm3": 10.71, "volume_Å3_per_atom": 12.24, "magnetic_order": "none", "formation_energy_with_spin_orbit_eV_per_atom": -1.846, "band_gap_with_spin_orbit_eV": 0.0, "states_at_fermi_level_with_spin_orbit_per_eV_per_atom": 0.19, "dimensions_of_bonding": 3, "is_polar": false, "nearest_neighbours_Å": {"Hf–N": 2.2, "Ca–N": 2.47}, "neighbours": {"Ca": "6 N at 2.47 Å [CaN₆ trigonal prism]", "Hf1": "6 N at 2.28 Å and 12 Hf at 3.23 Å [HfN₆ octahedron]", "Hf2": "6 N (3 at 2.20 and 3 at 2.29 Å) and 9 Hf at 3.23 Å [HfN₆ octahedron, angles 88 to 95°]", "N1": "3 Hf at 2.20 Å and 3 Ca at 2.47 Å", "N2": "6 Hf (3 at 2.28 and 3 at 2.29 Å)"}, "shortest_distances_of_other_pairs_Å": {"Ca–Ca": 3.23, "Ca–Hf": 3.35}, "lowest_mixture_of_other_formulas": [{"formula": "CaHf2N3", "space_group": "P-3m1", "share_of_atoms": 0.75, "formation_energy_eV_per_atom": -1.861, "structure_is_from": "our own calculations"}, {"formula": "HfN", "space_group": "P6_3/mmc", "share_of_atoms": 0.25, "formation_energy_eV_per_atom": -1.918, "structure_is_from": "OQMD"}], "energy_above_that_mixture_meV_per_atom": 25}, "notes_on_the_results": {"notes": ["Through its 6 N, Ca shares edges with 6 Ca and 6 Hf, and corners with 6 Hf. Through its 6 N, Hf1 shares edges with 12 Hf, and corners with 6 Hf (Hf–N–Hf 180°). Through its 6 N, Hf2 shares edges with 3 Ca and 9 Hf, and corners with 3 Ca and 3 Hf (Hf–N–Hf 180°).", "The HfN in the mixture lies 39 meV per atom below a measured form, which is in space group Fm-3m (COD 1539063).", "The relaxed crystal is itself among the listed phases, one from Alexandria.", "No lower state came from starting with parallel spins.", "Its electrons could fill whole bands, but these overlap the next by at least 1.86 eV."]}, "run_times": {"relaxation_and_ground_state": ["The learned potential PET-MAD, first guess at the structure, which DFT may not use (16 atoms): 14 s on 4 vCPUs (AMD EPYC).", "r²SCAN single point, 5 runs (16 atoms): from 9 s (242 k-points, light settings) to 69 s (675 k-points) on 4 vCPUs, summing to 2.4 min.", "r²SCAN relaxation (16 atoms, 288 k-points, 5 steps): 9 s on 16 vCPUs (AMD EPYC).", "r²SCAN single point with band energies (16 atoms, 288 k-points, bands at 106 k-points): 58 s on 4 vCPUs (Intel Xeon Platinum 8259CL).", "r²SCAN single point with density of states (16 atoms, 162 k-points, 1,296-point k-mesh for the density of states): 33 s on 4 vCPUs (Intel Xeon 6975P-C).", "r²SCAN+SOC single point with density of states (16 atoms, 162 k-points, 1,296-point k-mesh for the density of states): 38 s on 16 vCPUs (Intel Xeon).", "Together these used 29 vCPU-minutes."]}}